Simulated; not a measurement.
{"formula": "Zr5Te6", "space_group": "P-3m1", "property": "shifts of the vibrations at Γ with pressure", "method": {"name": "harmonic modes at Γ, from force constants by displacements in r²SCAN+rVV10, in cells with 2% less and more volume, with the shape and atoms relaxed", "program": "The DFT code, with our own scripts for the modes and their slopes", "known_error": "In our only test on a metal, Sb, the slope was nearly twice the measured one, while in 14 insulators without moments, half of 62 measured slopes, all under 10 cm⁻¹ per GPa, were met within 0.4."}, "notes": ["A Grüneisen parameter is −d ln ν/d ln V, and a slope is that times the frequency over the bulk modulus, both at zero pressure and 0 K.", "Under 50 cm⁻¹ neither a Grüneisen parameter nor a slope counts as a value, since a small error in the forces can change them much.", "In our tests, two codes' Grüneisen parameters differed by up to 0.15 for lines above 170 cm⁻¹, and mostly by up to 0.4 for those from 90 to 150, and none under 90 was compared. For a line near 90 cm⁻¹ that pressure softens fast, they were −5.9 and −4.4.", "In our tests on 20 non-magnetic metals in r²SCAN, 1.5 times the k-points along each axis changed the highest line's Grüneisen parameter by 3% or less in 18, and by 10 and 14% in the other two.", "The k-points can move a metal's low modes far: in our tests a denser mesh raised one by half in one metal, and made a large imaginary one real in another.", "The values leave out spin–orbit coupling."], "caution": "Some of these results are doubtful; see the notes after them.", "structure": {"cell": {"a": 11.764, "c": 7.111}, "sites": [["Zr", "1a", 0, 0, 0], ["Zr", "2d", "1/3", "2/3", 0.4888], ["Zr", "6g", 0.2976, 0, 0], ["Zr", "6h", 0.3634, 0, 0.5], ["Te", "6i", 0.1068, 0.8932, 0.2898], ["Te", "6i", 0.2244, 0.7756, 0.7546], ["Te", "6i", 0.441, 0.559, 0.2083]], "relaxed_in": "r²SCAN+rVV10", "starting_structure": "a calculated one from the Materials Project"}, "values": {"highest_mode_slope_cm-1_per_GPa": 3.0, "highest_mode_gruneisen_parameter": 1.04, "least_gruneisen_parameter_of_modes_from_50_cm-1": 0.7, "modes": [{"frequency_cm-1": 40, "symmetry": "Eg", "allowed_in": "Raman", "gruneisen_parameter": null, "slope_cm-1_per_GPa": null, "kinetic_energy_and_motion": "Te 52%, Zr 48%"}, {"frequency_cm-1": 40, "symmetry": "Eu", "allowed_in": "infrared", "gruneisen_parameter": null, "slope_cm-1_per_GPa": null, "kinetic_energy_and_motion": "Zr 55%, Te 45%"}, {"frequency_cm-1": 48, "symmetry": "A2u", "allowed_in": "infrared", "gruneisen_parameter": null, "slope_cm-1_per_GPa": null, "kinetic_energy_and_motion": "Zr 54%, Te 46%"}, {"frequency_cm-1": 64, "symmetry": "A2g", "allowed_in": "neither Raman nor infrared", "gruneisen_parameter": 0.7, "slope_cm-1_per_GPa": 0.6, "kinetic_energy_and_motion": "Te 58%, Zr 42%"}, {"frequency_cm-1": 64, "symmetry": "Eg", "allowed_in": "Raman", "gruneisen_parameter": 1.3, "slope_cm-1_per_GPa": 1.1, "kinetic_energy_and_motion": "Te 58%, Zr 42%"}, {"frequency_cm-1": 73, "symmetry": "A1u", "allowed_in": "neither Raman nor infrared", "gruneisen_parameter": 0.9, "slope_cm-1_per_GPa": 0.8, "kinetic_energy_and_motion": "Te 60%, Zr 40%"}, {"frequency_cm-1": 74, "symmetry": "Eu", "allowed_in": "infrared", "gruneisen_parameter": 1.6, "slope_cm-1_per_GPa": 1.5, "kinetic_energy_and_motion": "Te 66%, Zr 34%"}, {"frequency_cm-1": 76, "symmetry": "Eg", "allowed_in": "Raman", "gruneisen_parameter": 1.6, "slope_cm-1_per_GPa": 1.6, "kinetic_energy_and_motion": "Te 68%, Zr 32%"}, {"frequency_cm-1": 79, "symmetry": "Eu", "allowed_in": "infrared", "gruneisen_parameter": 1.7, "slope_cm-1_per_GPa": 1.8, "kinetic_energy_and_motion": "Te 60%, Zr 40%"}, {"frequency_cm-1": 84, "symmetry": "A2u", "allowed_in": "infrared", "gruneisen_parameter": 1.9, "slope_cm-1_per_GPa": 2.0, "kinetic_energy_and_motion": "Te 66%, Zr 34%"}, {"frequency_cm-1": 90, "symmetry": "A2g", "allowed_in": "neither Raman nor infrared", "gruneisen_parameter": 0.7, "slope_cm-1_per_GPa": 0.8, "kinetic_energy_and_motion": "Te 71%, Zr 29%"}, {"frequency_cm-1": 91, "symmetry": "Eg", "allowed_in": "Raman", "gruneisen_parameter": 1.6, "slope_cm-1_per_GPa": 1.9, "kinetic_energy_and_motion": "Te 69%, Zr 31%"}, {"frequency_cm-1": 91, "symmetry": "Eu", "allowed_in": "infrared", "gruneisen_parameter": 2.8, "slope_cm-1_per_GPa": 3.2, "kinetic_energy_and_motion": "Zr 52%, Te 48%"}, {"frequency_cm-1": 92, "symmetry": "A1g", "allowed_in": "Raman", "gruneisen_parameter": 1.3, "slope_cm-1_per_GPa": 1.6, "kinetic_energy_and_motion": "Te 67%, Zr 33%"}, {"frequency_cm-1": 93, "symmetry": "A2u", "allowed_in": "infrared", "gruneisen_parameter": 1.0, "slope_cm-1_per_GPa": 1.2, "kinetic_energy_and_motion": "Te 69%, Zr 31%"}, {"frequency_cm-1": 100, "symmetry": "Eg", "allowed_in": "Raman", "gruneisen_parameter": 1.6, "slope_cm-1_per_GPa": 2.1, "kinetic_energy_and_motion": "Te 74%, Zr 26%"}, {"frequency_cm-1": 102, "symmetry": "A1g", "allowed_in": "Raman", "gruneisen_parameter": 1.7, "slope_cm-1_per_GPa": 2.2, "kinetic_energy_and_motion": "Te 67%, Zr 33%"}, {"frequency_cm-1": 108, "symmetry": "A2u", "allowed_in": "infrared", "gruneisen_parameter": 1.6, "slope_cm-1_per_GPa": 2.3, "kinetic_energy_and_motion": "Te 70%, Zr 30%"}, {"frequency_cm-1": 109, "symmetry": "Eu", "allowed_in": "infrared", "gruneisen_parameter": 1.4, "slope_cm-1_per_GPa": 1.9, "kinetic_energy_and_motion": "Te 73%, Zr 27%"}, {"frequency_cm-1": 112, "symmetry": "Eg", "allowed_in": "Raman", "gruneisen_parameter": 1.7, "slope_cm-1_per_GPa": 2.5, "kinetic_energy_and_motion": "Te 63%, Zr 37%"}, {"frequency_cm-1": 113, "symmetry": "A2g", "allowed_in": "neither Raman nor infrared", "gruneisen_parameter": 2.0, "slope_cm-1_per_GPa": 3.0, "kinetic_energy_and_motion": "Te 81%, Zr 19%"}, {"frequency_cm-1": 114, "symmetry": "A1g", "allowed_in": "Raman", "gruneisen_parameter": 1.6, "slope_cm-1_per_GPa": 2.4, "kinetic_energy_and_motion": "Te 64%, Zr 36%"}, {"frequency_cm-1": 114, "symmetry": "Eu", "allowed_in": "infrared", "gruneisen_parameter": 1.4, "slope_cm-1_per_GPa": 2.1, "kinetic_energy_and_motion": "Te 76%, Zr 24%"}, {"frequency_cm-1": 115, "symmetry": "A1g", "allowed_in": "Raman", "gruneisen_parameter": 1.4, "slope_cm-1_per_GPa": 2.1, "kinetic_energy_and_motion": "Te 96%"}, {"frequency_cm-1": 116, "symmetry": "A2u", "allowed_in": "infrared", "gruneisen_parameter": 1.8, "slope_cm-1_per_GPa": 2.6, "kinetic_energy_and_motion": "Te 82%, Zr 18%"}, {"frequency_cm-1": 118, "symmetry": "Eg", "allowed_in": "Raman", "gruneisen_parameter": 1.7, "slope_cm-1_per_GPa": 2.5, "kinetic_energy_and_motion": "Te 88%"}, {"frequency_cm-1": 121, "symmetry": "Eg", "allowed_in": "Raman", "gruneisen_parameter": 1.7, "slope_cm-1_per_GPa": 2.6, "kinetic_energy_and_motion": "Te 81%, Zr 19%"}, {"frequency_cm-1": 121, "symmetry": "Eu", "allowed_in": "infrared", "gruneisen_parameter": 1.9, "slope_cm-1_per_GPa": 3.0, "kinetic_energy_and_motion": "Te 86%"}, {"frequency_cm-1": 126, "symmetry": "Eu", "allowed_in": "infrared", "gruneisen_parameter": 1.8, "slope_cm-1_per_GPa": 2.9, "kinetic_energy_and_motion": "Te 75%, Zr 25%"}, {"frequency_cm-1": 130, "symmetry": "A1u", "allowed_in": "neither Raman nor infrared", "gruneisen_parameter": 1.5, "slope_cm-1_per_GPa": 2.5, "kinetic_energy_and_motion": "Te 88%"}, {"frequency_cm-1": 132, "symmetry": "Eg", "allowed_in": "Raman", "gruneisen_parameter": 1.5, "slope_cm-1_per_GPa": 2.6, "kinetic_energy_and_motion": "Te 74%, Zr 26%"}, {"frequency_cm-1": 134, "symmetry": "A1g", "allowed_in": "Raman", "gruneisen_parameter": 1.5, "slope_cm-1_per_GPa": 2.5, "kinetic_energy_and_motion": "Te 97%"}, {"frequency_cm-1": 144, "symmetry": "Eu", "allowed_in": "infrared", "gruneisen_parameter": 1.5, "slope_cm-1_per_GPa": 2.8, "kinetic_energy_and_motion": "Zr 64%, Te 36%"}, {"frequency_cm-1": 145, "symmetry": "A1u", "allowed_in": "neither Raman nor infrared", "gruneisen_parameter": 0.7, "slope_cm-1_per_GPa": 1.4, "kinetic_energy_and_motion": "Te 77%, Zr 23%"}, {"frequency_cm-1": 151, "symmetry": "Eg", "allowed_in": "Raman", "gruneisen_parameter": 1.6, "slope_cm-1_per_GPa": 3.1, "kinetic_energy_and_motion": "Zr 59%, Te 41%"}, {"frequency_cm-1": 151, "symmetry": "Eu", "allowed_in": "infrared", "gruneisen_parameter": 1.9, "slope_cm-1_per_GPa": 3.7, "kinetic_energy_and_motion": "Zr 75%, Te 25%; stretches Zr–Te"}, {"frequency_cm-1": 152, "symmetry": "A2g", "allowed_in": "neither Raman nor infrared", "gruneisen_parameter": 1.4, "slope_cm-1_per_GPa": 2.8, "kinetic_energy_and_motion": "Zr 98%"}, {"frequency_cm-1": 155, "symmetry": "A1g", "allowed_in": "Raman", "gruneisen_parameter": 1.8, "slope_cm-1_per_GPa": 3.6, "kinetic_energy_and_motion": "Te 88%"}, {"frequency_cm-1": 165, "symmetry": "A1u", "allowed_in": "neither Raman nor infrared", "gruneisen_parameter": 1.6, "slope_cm-1_per_GPa": 3.4, "kinetic_energy_and_motion": "Zr 68%, Te 32%; stretches Zr–Te"}, {"frequency_cm-1": 165, "symmetry": "Eu", "allowed_in": "infrared", "gruneisen_parameter": 1.8, "slope_cm-1_per_GPa": 3.8, "kinetic_energy_and_motion": "Zr 68%, Te 32%; stretches Zr–Te"}, {"frequency_cm-1": 166, "symmetry": "A2u", "allowed_in": "infrared", "gruneisen_parameter": 1.3, "slope_cm-1_per_GPa": 2.7, "kinetic_energy_and_motion": "Zr 54%, Te 46%; stretches Zr–Te"}, {"frequency_cm-1": 166, "symmetry": "Eg", "allowed_in": "Raman", "gruneisen_parameter": 1.5, "slope_cm-1_per_GPa": 3.1, "kinetic_energy_and_motion": "Te 56%, Zr 44%; stretches Zr–Te"}, {"frequency_cm-1": 172, "symmetry": "Eu", "allowed_in": "infrared", "gruneisen_parameter": 1.55, "slope_cm-1_per_GPa": 3.4, "kinetic_energy_and_motion": "Te 61%, Zr 39%; stretches Zr–Te"}, {"frequency_cm-1": 174, "symmetry": "A2u", "allowed_in": "infrared", "gruneisen_parameter": 2.18, "slope_cm-1_per_GPa": 4.9, "kinetic_energy_and_motion": "Zr 63%, Te 37%; stretches Zr–Te"}, {"frequency_cm-1": 178, "symmetry": "Eg", "allowed_in": "Raman", "gruneisen_parameter": 1.45, "slope_cm-1_per_GPa": 3.3, "kinetic_energy_and_motion": "Zr 60%, Te 40%; stretches Zr–Te"}, {"frequency_cm-1": 180, "symmetry": "A2u", "allowed_in": "infrared", "gruneisen_parameter": 1.54, "slope_cm-1_per_GPa": 3.5, "kinetic_energy_and_motion": "Zr 80%, Te 20%; stretches Zr–Te"}, {"frequency_cm-1": 180, "symmetry": "A1g", "allowed_in": "Raman", "gruneisen_parameter": 1.71, "slope_cm-1_per_GPa": 4.0, "kinetic_energy_and_motion": "Zr 58%, Te 42%; stretches Zr–Te"}, {"frequency_cm-1": 183, "symmetry": "A1u", "allowed_in": "neither Raman nor infrared", "gruneisen_parameter": 1.63, "slope_cm-1_per_GPa": 3.8, "kinetic_energy_and_motion": "Zr 58%, Te 42%; stretches Zr–Te"}, {"frequency_cm-1": 183, "symmetry": "Eu", "allowed_in": "infrared", "gruneisen_parameter": 1.47, "slope_cm-1_per_GPa": 3.5, "kinetic_energy_and_motion": "Zr 59%, Te 41%; stretches Zr–Te"}, {"frequency_cm-1": 184, "symmetry": "A2g", "allowed_in": "neither Raman nor infrared", "gruneisen_parameter": 1.31, "slope_cm-1_per_GPa": 3.1, "kinetic_energy_and_motion": "Zr 73%, Te 27%; stretches Zr–Te"}, {"frequency_cm-1": 187, "symmetry": "Eg", "allowed_in": "Raman", "gruneisen_parameter": 1.7, "slope_cm-1_per_GPa": 4.1, "kinetic_energy_and_motion": "Zr 60%, Te 40%; stretches Zr–Te"}, {"frequency_cm-1": 188, "symmetry": "Eg", "allowed_in": "Raman", "gruneisen_parameter": 1.65, "slope_cm-1_per_GPa": 4.0, "kinetic_energy_and_motion": "Zr 61%, Te 39%; stretches Zr–Te"}, {"frequency_cm-1": 188, "symmetry": "Eu", "allowed_in": "infrared", "gruneisen_parameter": 1.45, "slope_cm-1_per_GPa": 3.5, "kinetic_energy_and_motion": "Zr 59%, Te 41%; stretches Zr–Te"}, {"frequency_cm-1": 190, "symmetry": "A1g", "allowed_in": "Raman", "gruneisen_parameter": 1.66, "slope_cm-1_per_GPa": 4.0, "kinetic_energy_and_motion": "Zr 60%, Te 40%; stretches Zr–Te"}, {"frequency_cm-1": 191, "symmetry": "A2g", "allowed_in": "neither Raman nor infrared", "gruneisen_parameter": 1.19, "slope_cm-1_per_GPa": 2.9, "kinetic_energy_and_motion": "Zr 69%, Te 31%; stretches Zr–Te"}, {"frequency_cm-1": 191, "symmetry": "A2u", "allowed_in": "infrared", "gruneisen_parameter": 1.9, "slope_cm-1_per_GPa": 4.7, "kinetic_energy_and_motion": "Zr 63%, Te 37%; stretches Zr–Te"}, {"frequency_cm-1": 195, "symmetry": "A1g", "allowed_in": "Raman", "gruneisen_parameter": 1.47, "slope_cm-1_per_GPa": 3.7, "kinetic_energy_and_motion": "Zr 61%, Te 39%; stretches Zr–Te"}, {"frequency_cm-1": 196, "symmetry": "Eu", "allowed_in": "infrared", "gruneisen_parameter": 1.34, "slope_cm-1_per_GPa": 3.4, "kinetic_energy_and_motion": "Zr 59%, Te 41%; stretches Zr–Te"}, {"frequency_cm-1": 197, "symmetry": "Eg", "allowed_in": "Raman", "gruneisen_parameter": 1.34, "slope_cm-1_per_GPa": 3.4, "kinetic_energy_and_motion": "Zr 71%, Te 29%; stretches Zr–Te"}, {"frequency_cm-1": 197, "symmetry": "A2u", "allowed_in": "infrared", "gruneisen_parameter": 1.53, "slope_cm-1_per_GPa": 3.9, "kinetic_energy_and_motion": "Zr 61%, Te 39%; stretches Zr–Te"}, {"frequency_cm-1": 210, "symmetry": "A2g", "allowed_in": "neither Raman nor infrared", "gruneisen_parameter": 1.49, "slope_cm-1_per_GPa": 4.0, "kinetic_energy_and_motion": "Zr 70%, Te 30%; stretches Zr–Te"}, {"frequency_cm-1": 213, "symmetry": "Eg", "allowed_in": "Raman", "gruneisen_parameter": 1.31, "slope_cm-1_per_GPa": 3.6, "kinetic_energy_and_motion": "Zr 71%, Te 29%; stretches Zr–Te"}, {"frequency_cm-1": 215, "symmetry": "Eu", "allowed_in": "infrared", "gruneisen_parameter": 1.29, "slope_cm-1_per_GPa": 3.6, "kinetic_energy_and_motion": "Zr 69%, Te 31%; stretches Zr–Te"}, {"frequency_cm-1": 221, "symmetry": "A2u", "allowed_in": "infrared", "gruneisen_parameter": 1.04, "slope_cm-1_per_GPa": 3.0, "kinetic_energy_and_motion": "Zr 74%, Te 26%; stretches Zr–Te"}], "bulk_modulus_GPa": 78, "percent_change_of_axes_for_1_percent_of_volume": {"a": 0.34, "c": 0.31}}, "ground_state": {"method": "r²SCAN+rVV10", "program": "dft", "energy_above_hull_meV_per_atom": 21, "magnetic_order": "none"}, "notes_on_the_results": {"notes": ["If it's really a metal, free electrons largely hide the infrared lines.", "In its harmonic spectrum, by frozen waves, a mode at Γ or on the zone's boundary is too soft, beside the calculation's noise, to be sure of its frequency or that it's real."]}, "run_times": {"this_property": ["r²SCAN+rVV10 relaxation in a fixed cell, 5 runs (33 atoms, 144 k-points): from 39 s to 2.2 min (both of those: 3 steps) on 16 vCPUs, summing to 5.8 min.", "r²SCAN+rVV10 finite-difference Γ-point phonons with their ground state, 3 runs (33 atoms, 144 k-points): 52 min to 3.0 h each on 16 vCPUs, summing to 5.1 h.", "Together these used 84 vCPU-hours."]}}